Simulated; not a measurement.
{"formula": "Mg10TiSnO8(BO3)4", "space_group": "C2/m", "property": "Bader charges", "method": {"name": "r²SCAN, with Bader's analysis of the density", "program": "our DFT code", "known_error": "In our tests on over 100 crystals, our DFT code's and VASP's mean charges of an element differed by 0.01 e in the median, and by about 0.3 e at most, in perchlorates, where our DFT code's match a calculation with all the electrons."}, "notes": ["Sites are numbered by element in the order of the structure's list, and are given only where an element's atoms differ by 0.05 e or more.", "A Bader charge is not an oxidation state: in a salt it's usually smaller, and in an alloy it also counts how the atoms share the space.", "Our own script averages the atoms' charges, and gives any maximum of the density on a bond between two like atoms of a non-metal or metalloid to those atoms.", "The values leave out spin–orbit coupling.", "The remaining notes are on the crystal's structure and ground state.", "In a wide-gap oxide of Ti, V, Nb, Ta, Mo or W, the gap in r²SCAN is typically 0 to 15% below the measured edge of absorption, by our tests."], "structure": {"cell": {"a": 18.596, "b": 6.065, "c": 15.418, "beta": 126.89}, "sites": [["Mg", "4g", 0, 0.24, 0], ["Mg", "4h", 0, 0.2482, 0.5], ["Mg", "4i", 0.0601, 0, 0.3823], ["Mg", "4i", 0.1776, 0, 0.1192], ["Mg", "4i", 0.2426, 0, 0.9977], ["Mg", "4i", 0.2465, 0, 0.4993], ["Mg", "8j", 0.1383, 0.2546, 0.7812], ["Mg", "8j", 0.1416, 0.2476, 0.2831], ["Ti", "4i", 0.4371, 0, 0.6134], ["Sn", "4i", 0.3222, 0, 0.8841], ["B", "4i", 0.0394, 0, 0.8577], ["B", "4i", 0.1799, 0, 0.637], ["B", "4i", 0.3159, 0, 0.3596], ["B", "4i", 0.4553, 0, 0.1404], ["O", "4i", 0.0468, 0, 0.2386], ["O", "4i", 0.0528, 0, 0.9561], ["O", "4i", 0.0941, 0, 0.5421], ["O", "4i", 0.1117, 0, 0.8532], ["O", "4i", 0.1896, 0, 0.7346], ["O", "4i", 0.2409, 0, 0.3578], ["O", "4i", 0.2562, 0, 0.6422], ["O", "4i", 0.3081, 0, 0.2651], ["O", "4i", 0.3814, 0, 0.1395], ["O", "4i", 0.4026, 0, 0.4586], ["O", "4i", 0.4481, 0, 0.0451], ["O", "4i", 0.4589, 0, 0.7615], ["O", "8j", 0.0163, 0.2679, 0.6426], ["O", "8j", 0.1228, 0.2539, 0.1439], ["O", "8j", 0.1532, 0.2641, 0.4244], ["O", "8j", 0.2321, 0.257, 0.0776]], "relaxed_in": "r²SCAN", "starting_structure": "a calculated one from the Materials Project"}, "values": {"mean_charges_e": {"Mg": 1.76, "Ti": 2.35, "Sn": 2.54, "B": 2.41, "O": -1.61}, "charges_of_unlike_sites_e": {"O1": -1.69, "O2": -1.69, "O3": -1.68, "O4": -1.69, "O5": -1.6, "O6": -1.69, "O7": -1.69, "O8": -1.68, "O9": -1.68, "O10": -1.59, "O11": -1.6, "O12": -1.59, "O13": -1.47, "O14": -1.53, "O15": -1.55, "O16": -1.57}, "mean_basin_volumes_Å3": {"Mg": 4.6, "Ti": 6.9, "Sn": 9.7, "B": 1.5, "O": 14.0}}, "ground_state": {"method": "r²SCAN", "program": "our DFT code", "energy_above_hull_meV_per_atom": 0, "magnetic_order": "none"}, "notes_on_the_results": {"notes": ["The remaining notes are on the crystal's structure and ground state.", "The crystal's relaxation began in space group P-1 with 72 atoms in the primitive cell, and ended within 0.03 Å of the higher symmetry of space group C2/m."]}, "run_times": {"this_property": ["Our DFT code, r²SCAN single point with Bader charges (72 atoms, 72 k-points): 1.8 min on 16 vCPUs (Intel Xeon)."]}}